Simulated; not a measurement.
{"formula": "GdRu4B4", "space_group": "I4_1/acd", "property": "Mössbauer parameters", "of": {"nucleus": "155Gd"}, "method": {"name": "r²SCAN", "program": "dft", "known_error": "In our tests its isomer shifts missed 17 measured ones by 0.02 mm/s on average, of a range of 0.7."}, "notes": ["The parameters are for atoms at rest. Velocities are for the γ ray of 86.5 keV. The coupling is eQVzz, for the ground level's tabulated quadrupole moment Q of +1270 mb (Stone, IAEA, INDC(NDS)-0833, 2021).", "The isomer shift is against a source in SmPd₃, from the density at the nucleus by a straight line that is fitted to the measured shifts of 17 sites. Thirteen of those sites are in closely related silicides, and none is in an oxide. In our tests on three metals, Vzz was 0.4 to 1.6 times the measured one.", "Spin–orbit coupling is left out, which can move the gradients at and beside Gd. In our tests it moved some heavy elements' by next to nothing, and Bi's in Bi₂Se₃ by over half.", "The gradients are those of the magnetic state, whose order, uneven filling of the orbitals or slight distortion can give a site a gradient or an asymmetry that the structure's symmetry forbids.", "The remaining notes are on the crystal's structure and ground state.", "r²SCAN can choose the wrong magnetic order in a metal."], "caution": "The crystal's structure or ground state is in some doubt; see the notes after the results.", "values": {"sites": {"Gd": {"isomer_shift_mm_per_s": 0.47, "quadrupole_coupling_mm_per_s": -2.58, "Vzz_1e21_V_per_m2": -5.87, "asymmetry": 0.29, "Vzz_axis": "at right angles to c"}}}, "structure": {"origin_choice": 2, "cell": {"a": 7.464, "c": 15.02}, "sites": [["Gd", "8b", 0, 0.25, 0.125], ["Ru", "32g", 0.1153, 0.1027, 0.4366], ["B", "32g", 0.1419, 0.0831, 0.2936]], "relaxed_in": "r²SCAN", "starting_structure": "a calculated one from the Open Quantum Materials Database"}, "ground_state": {"method": "r²SCAN", "program": "dft", "energy_above_hull_meV_per_atom": 0, "magnetic_order": "antiferromagnetic", "kind_of_order_is_decided_in_this_method": false}, "notes_on_the_results": {"notes": ["No hyperfine field is given, since in our tests at Eu and Gd its contact part was 3 to 8 times the whole measured field.", "The remaining notes are on the crystal's structure and ground state.", "The magnetic order is undecided, since the lowest states are too close to rank with confidence."]}, "run_times": {"this_property": ["r²SCAN single point with electric field gradients, 2 runs (36 atoms, spin-polarised): 3.1 min (147 k-points) and 5.2 min (245 k-points) on 16 vCPUs (AMD EPYC)."]}}